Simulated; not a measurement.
{"formula": "AgCrO4", "space_group": "Cmcm", "property": "relaxed structure and formation energy", "method": {"name": "r²SCAN", "program": "dft", "known_error": "On oxides and halides in our tests, it missed measured formation enthalpies by 0.07 eV per atom and volumes by 1% on average. Its competing phases and elements may have used any of our builds. Put on one zero, their energies agreed within 0.13 meV per atom in nine of ten, but about one magnetic run in fifty ended in another state."}, "notes": ["A learned potential took the relaxation's first steps, and DFT finished it. No distortion of lower symmetry was looked for, except any that an order of spins or orbitals brings, so the crystal may be unstable against one.", "The hull is built from a list of measured and predicted phases of these elements, in the same method. Most of those were relaxed by a learned potential and then loosely by DFT, which in a few left the potential's cell as it was.", "In our tests the cohesive energies of 22 transition metals missed by 0.4 eV per atom on average, and a compound carries its elements' errors in proportion.", "A label such as O1 counts that element's sites, in the structure's order.", "The formation energy is relative to fcc Ag, antiferromagnetic bcc Cr and O₂ molecules.", "The relaxed crystal is itself among the listed phases, one from the Materials Project.", "Without a U, r²SCAN can turn an insulating oxide or halide with moments into a metal.", "r²SCAN can give a metal moments that are too large, or that the real one lacks, and can choose the wrong order."], "caution": "Some of these results are doubtful; see the notes after them.", "values": {"formation_energy_eV_per_atom": -1.215, "energy_above_hull_meV_per_atom": 53, "cohesive_energy_eV_per_atom": 4.17, "band_gap_eV": 0.0, "states_at_fermi_level_per_eV_per_atom": 0.07, "unenhanced_sommerfeld_coefficient_mJ_per_K2_per_mol_of_atoms": 0.16, "density_g_per_cm3": 4.43, "volume_Å3_per_atom": 13.98, "magnetic_order": "antiferromagnetic", "kind_of_order_is_decided_in_this_method": true, "net_moment_μB_per_formula_unit": 0.0, "dimensions_of_bonding": 3, "is_polar": false, "nearest_neighbours_Å": {"Cr–O": 1.64, "Ag–O": 2.05}, "neighbours": {"Ag": "6 O (2 at 2.05 and 4 at 2.33 Å, the nearest two 180° apart) [AgO₆ octahedron, uneven bonds, angles 80 to 100°]", "Cr": "4 O (2 at 1.64 and 2 at 1.66 Å) [CrO₄ tetrahedron]", "O1": "1 Cr at 1.64 Å and 1 Ag at 2.05 Å (Cr–O–Ag 135°)", "O2": "1 Cr at 1.66 Å and 2 Ag at 2.33 Å"}, "shortest_distances_of_other_pairs_Å": {"Ag–Cr": 3.41, "Ag–Ag": 3.53}, "lowest_mixture_of_other_formulas": [{"formula": "Ag2Cr2O7", "space_group": "P-1", "share_of_atoms": 0.917, "formation_energy_eV_per_atom": -1.38, "structure_is_from": "the Materials Project"}, {"formula": "O2", "space_group": "C2/m", "share_of_atoms": 0.083, "formation_energy_eV_per_atom": -0.028, "structure_is_from": "the Materials Project"}], "energy_above_that_mixture_meV_per_atom": 53}, "structure": {"cell": {"a": 5.709, "b": 8.33, "c": 7.055}, "sites": [["Ag", "4a", 0, 0, 0], ["Cr", "4c", 0, 0.3509, 0.25], ["O", "8f", 0, 0.2419, 0.0561], ["O", "8g", 0.2381, 0.4646, 0.25]], "relaxed_in": "r²SCAN", "before_relaxation": {"source": "a calculated one from the Materials Project", "space_group": "Cmcm", "cell": {"a": 5.713, "b": 8.295, "c": 7.041}, "sites": [["Ag", "4a", 0, 0, 0], ["Cr", "4c", 0, 0.3517, 0.25], ["O", "8f", 0, 0.2426, 0.054], ["O", "8g", 0.2395, 0.4662, 0.25]]}}, "notes_on_the_results": {"notes": ["The states at the Fermi level are averaged over about 0.1 eV. Its bands overlap so little that this average may be what gives it most of them, so they and the Sommerfeld coefficient are only rough.", "Through its 6 O, Ag shares edges with 2 Ag, and corners with 6 Cr. Through its 4 O, Cr shares corners with 6 Ag.", "Another structure of this formula, one from the Materials Project in space group P2_1/c, lies 8 meV per atom above the crystal.", "Any gap is under 0.05 eV, as the valence and conduction bands touch or nearly do. They are at most 0.02 eV apart."]}, "run_times": {"relaxation_and_ground_state": ["The learned potential PET-OMat, first guess at the structure, which DFT may not use (12 atoms): 8 s on 4 vCPUs (AMD EPYC).", "r²SCAN single point, 9 runs (12 atoms): from 10 s (160 k-points, light settings) to 20 s (144 k-points, spin-polarised, light settings) on 4 vCPUs (AMD EPYC), summing to 2.1 min.", "r²SCAN single point, 16 runs: from 8 s (12 atoms, 576 k-points) to 41 s (24 atoms, 288 k-points, spin-polarised) on 16 vCPUs (AMD EPYC), summing to 4.0 min.", "r²SCAN relaxation, 3 runs (spin-polarised): from 19 s (12 atoms, 240 k-points, 8 steps) to 47 s (24 atoms, 288 k-points, 5 steps) on 16 vCPUs (AMD EPYC), summing to 86 s.", "r²SCAN single point with band energies, 2 runs (24 atoms, 288 k-points, spin-polarised): 37 s (bands at 15 k-points) and 58 s (bands at 150 k-points) on 16 vCPUs (AMD EPYC).", "Together these used 2.0 vCPU-hours."]}}